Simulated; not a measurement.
{"formula": "CdCl2·2H2O", "space_group": "C2/m", "property": "spin–orbit splittings at the band edges", "method": {"name": "r²SCAN with spin–orbit coupling", "program": "dft", "known_error": "In our tests on 11 semiconductors with no atom heavier than tellurium, r²SCAN's split-off energies were typically 5% under the measured ones (in Carrier and Wei, arXiv:cond-mat/0403409), while its gaps are usually too narrow, and its spin splittings have had only one test against measurement (Sakano et al., arXiv:1205.3005)."}, "notes": ["The bands, and so the gap, were made self-consistent with spin–orbit coupling, with no atom moved.", "The crystal has an inversion, which with time reversal keeps every level twofold, so no band's spins are split.", "Coordinates of k are in the reciprocal axes of the conventional cell.", "The remaining notes are on the crystal's structure and ground state.", "The gap in r²SCAN+rVV10 is typically 20 to 30% too narrow, by our tests."], "values": {"r²SCAN_gap_without_the_coupling_eV": 4.43, "r²SCAN_gap_with_the_coupling_eV": 4.42, "valence_top_at": "zone-boundary point k = (0, 0, 0.5)", "conduction_bottom_at": "Γ", "valence_spin_splitting_meV": 0, "valence_spin_splitting_coefficient_α_eV_Å": 0, "conduction_spin_splitting_meV": 0, "conduction_spin_splitting_coefficient_α_eV_Å": 0}, "structure": {"cell": {"a": 7.264, "b": 9.011, "c": 3.762, "beta": 97.33}, "sites": [["Cd", "2a", 0, 0, 0], ["O", "4g", 0, 0.2523, 0], ["H", "8j", 0.0805, 0.3165, 0.159], ["Cl", "4i", 0.2526, 0, 0.5566]], "relaxed_in": "r²SCAN+rVV10", "starting_structure": "a calculated one from the Open Quantum Materials Database"}, "ground_state": {"method": "r²SCAN+rVV10", "program": "dft", "energy_above_hull_meV_per_atom": 8, "magnetic_order": "none"}, "notes_on_the_results": {"notes": ["Without the coupling, neither edge is a threefold level that lies clear of the other bands, so no split-off energy is given."]}, "run_times": {"this_property": ["r²SCAN single point, 2 runs (9 atoms): 7 s (80 k-points) and 23 s (336 k-points) on 4 vCPUs (Intel Xeon).", "r²SCAN single point with band energies, 2 runs (9 atoms, 80 k-points): 11 s (bands at 10 k-points) and 18 s (bands at 159 k-points) on 4 vCPUs (Intel Xeon).", "r²SCAN+SOC single point with band energies (9 atoms, 80 k-points, with a search for the band edges over many further k-points): 7 s on 16 vCPUs (Intel Xeon).", "Together these used 5.8 vCPU-minutes."]}}